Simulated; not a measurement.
{"formula": "BaNpSe3", "space_group": "Pnma", "property": "Mössbauer parameters", "of": {"nucleus": "237Np"}, "method": {"name": "r²SCAN+rVV10", "program": "dft", "known_error": "In our tests its isomer shifts missed 6 measured ones by 6 mm/s on average, of a range of 92."}, "notes": ["The parameters are for atoms at rest. They are calculated with harder PAW data than usual. Velocities are for the γ ray of 59.54 keV. The coupling is eQVzz, for the ground level's tabulated quadrupole moment Q of +3886 mb (Stone, IAEA, INDC(NDS)-0833, 2021).", "The isomer shift is against NpAl₂, from the density at the nucleus by a straight line that is fitted to the measured shifts of 6 sites. So few sites, of which only one is in a metal, make the known error itself unsure. The one of Np(VI) was missed by 16 mm/s when it was left out of the fit. We haven't compared this nucleus's calculated couplings with measured ones.", "Spin–orbit coupling is left out, which can move the gradients at and beside Np. In our tests it moved some heavy elements' by next to nothing, and Bi's in Bi₂Se₃ by over half.", "The gradients are those of the magnetic state, whose order, uneven filling of the orbitals or slight distortion can give a site a gradient or an asymmetry that the structure's symmetry forbids.", "The remaining notes are on the crystal's structure and ground state.", "A partly filled 5f shell has several states in r²SCAN, and a calculation can end in one that is up to 0.1 eV per atom above the lowest, with another gap and another ranking of the magnetic orders.", "The ground state's moments on neptunium are the spins alone, without the orbital moments that spin–orbit coupling brings. The real moments on neptunium, and their order, may be quite different, or they may vanish.", "r²SCAN puts the filled 5f levels of neptunium too high and the empty ones too low, so the real gap may be much wider than r²SCAN's.", "r²SCAN+rVV10 can choose the wrong magnetic order, or give one to a crystal that really has none."], "structure": {"cell": {"a": 8.99, "b": 4.321, "c": 15.275}, "sites": [["Ba", "4c", 0.0762, 0.25, 0.1777], ["Np", "4c", 0.3299, 0.25, 0.9427], ["Se", "4c", 0.1993, 0.25, 0.782], ["Se", "4c", 0.3377, 0.25, 0.5098], ["Se", "4c", 0.477, 0.25, 0.1079]], "relaxed_in": "r²SCAN+rVV10", "starting_structure": "a calculated one from the Alexandria database"}, "values": {"sites": {"Np": {"isomer_shift_mm_per_s": 1, "quadrupole_coupling_mm_per_s": null}}}, "ground_state": {"method": "r²SCAN+rVV10", "program": "dft", "energy_above_hull_meV_per_atom": 0, "magnetic_order": "antiferromagnetic"}, "notes_on_the_results": {"notes": ["At Np the calculation gives a quadrupole coupling eQVzz of +31.85 mm/s, from Vzz = +16.3 at 82° to its shortest bond (to Se) and η = 0.14 to 0.16, with Vzz in 10²¹ V/m².", "No quadrupole coupling is given as a value, since the f shell may be partly filled, and this calculation can't be relied on for which of its orbitals are filled.", "No hyperfine field is given, since at Np it usually comes mostly from the 5f electrons' orbital moment, which needs spin–orbit coupling."]}, "run_times": {"this_property": ["r²SCAN+rVV10 single point with electric field gradients (40 atoms, 40 k-points, spin-polarised, 800 eV cutoff): 11 min on 32 vCPUs (AMD EPYC)."]}}